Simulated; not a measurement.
{"formula": "Ag3BO3", "space_group": "R-3c", "property": "point defect", "of": {"defect": "Si on B's site"}, "method": {"name": "r²SCAN supercell at one k-point, searched from several starting structures in PBEsol, corrected for its size, and set against HSE06's band edges", "program": "VASP 6.6.1, with our DFT code for the band edges and the permittivity, and pydefect 0.10.1 for the correction"}, "notes": ["Charges from +1 to −1 were calculated, in a supercell of 56 atoms whose images lie 9.9 Å apart. There, at one mean-value k-point, away from Γ, VASP relaxed nine defect structures with PBEsol, and then, with r²SCAN, the best at each charge that the defect held. A relaxation stops, often at its first step in the second functional, once it is predicted to gain under 4 meV more in the first or 8 meV in the second, and that gain is counted. One that runs out of steps may have up to 50 meV left. The size correction (after Kumagai and Oba) uses a static permittivity of 9.0 to 14.2 by axis.", "Only the nearest neighbours are listed, so longer bonds may be left out.", "The remaining notes are on the crystal's structure and ground state.", "r²SCAN puts Cu's and Ag's filled d levels too high, so such a compound's gap is typically 0.8 to 1.5 eV too narrow, and can close."], "caution": "Some of these results are doubtful; see the notes after them.", "values": {"host_band_gap_eV": 2.21, "stable_charges": [1, -1], "transition_levels": [{"charges": "+1/-1", "above_valence_band_eV": 1.63, "below_conduction_band_eV": 0.58}], "formation_energy_with_fermi_level_at_valence_band_top_eV": {"+1": 1.69, "0": 3.68, "-1": 4.95}, "formation_energy_with_fermi_level_in_mid_gap_eV": 2.8, "growth_for_these_energies": {"chemical_potentials_from_elements_at_0_K_eV": {"Si": -8.42, "B": -5.99}, "in_equilibrium_with": ["solid Ag₃O from the Materials Project", "solid Ag₃B₅O₉ from the Materials Project", "solid Ag₄SiO₄ from the Materials Project"]}}, "structure": {"cell": {"a": 9.93, "c": 13.399}, "sites": [["Ag", "36f", 0.0025, 0.4945, 0.1232], ["B", "12c", 0, 0, 0.1252], ["O", "36f", 0.0093, 0.143, 0.1247]], "relaxed_in": "r²SCAN", "starting_structure": "a measured one from the Crystallography Open Database"}, "ground_state": {"method": "r²SCAN", "program": "our DFT code", "energy_above_hull_meV_per_atom": 0, "magnetic_order": "none"}, "notes_on_the_results": {"notes": ["Aligned by the mean electrostatic potential, HSE06's valence-band top lies 0.73 eV below r²SCAN's, and its conduction-band bottom 0.28 eV above r²SCAN's, whose gap is 1.20 eV with the supercell's settings. Unless it is said below, a deep level stays put while those edges move, so its depth changes by that edge's shift.", "The level (+1/−1) takes more than one electron at once (negative U), and there the charge 0 lies 0.36 eV higher.", "At a charge of +1, it has 3 O at 1.56 Å, where B had 3 O at 1.38 Å. At a charge of −1, it has 3 O at 1.61 to 1.65 Å, where B had 3 O at 1.38 Å, and lies 0.5 Å off the site, and one O atom has moved 1.4 Å off its site.", "By these energies the crystal can't form from O₂ at 1000 K and 1 bar (−1.10 eV for O), so the growth that needs the least of that gas is taken, whether or not it is the best.", "At a charge of −1 the defect can capture a hole from the valence-band top, which frees 1.27 eV. Its luminescence isn't settled, since with the atoms held the charge of 0 didn't stay on the defect, so these numbers are only for information. The atoms then move, by 17.3 amu^½ Å in mass-weighted distance, and give 0.41 eV to phonons, so the emission peaks at 0.86 eV. Of that relaxation, 0.14 eV is the correction for the cell's size, mostly for the ions' polarisation beyond it. The motion and its forces are only those within the cell. By the forces that set off that motion, the phonons' mean energy is 19 meV, and so the Huang–Rhys factor is 22. That makes the band 0.21 eV wide at half its height in the cold, and 0.35 eV at 300 K. The two states' parabolas cross 0.45 eV up, which is the classical barrier to capture without light. Any error in HSE06's gap passes into these energies. This capture is at the level (0/−1), 1.27 eV above the valence-band top and 0.94 eV below the conduction-band bottom. That isn't among the levels above, since the state at a charge of 0 misses being stable by 0.36 eV where it comes nearest. In that state, with one unpaired electron, it has 3 O at 1.61 Å, where B had 3 O at 1.38 Å, and lies 0.4 Å off the site.", "The supercell's shape and volume were held, and the strain around this Si reaches its images, so the formation energies may be too high or too low."], "on_the_method": {"known_error": "Twenty donors' levels were 0.15 eV from measured ones on average, but the seven deeper than 0.1 eV were 0.4 off and the worst 1.4; formation energies were 0.5 eV off for Schottky and Frenkel pairs, nearly all in halides, and a like calculation of neutral oxygen vacancies was 0.8 eV off."}}, "run_times": {"this_property": ["Our DFT code, r²SCAN single point (28 atoms, 32 k-points): 12 s on 4 vCPUs (AMD EPYC).", "Our DFT code, HSE06 single point with band energies (28 atoms, 50 k-points, bands at 2 k-points): 3.4 min on 16 vCPUs (AMD EPYC).", "Our DFT code, r²SCAN single point with band energies (28 atoms, 54 k-points, bands at 4 k-points): 17 s on 4 vCPUs (AMD EPYC).", "Our DFT code, r²SCAN DFPT Γ-point phonons, permittivity and Born charges with their ground state (28 atoms, 80 k-points, further k-points of its own for the field's response): 3.0 min on 16 vCPUs (AMD EPYC).", "pydefect, finite-size charge corrections, 9 runs: 2 to 3 s each on 4 vCPUs (AMD EPYC), summing to 26 s.", "Its runs, timed or not, include those on the perfect crystal, and any on an element, but not those behind its hull of competing phases."]}}